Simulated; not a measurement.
{"formula": "Zr2Ru", "space_group": "I4/mmm", "property": "Bader charges", "method": {"name": "r²SCAN, with Bader's analysis of an all-electron density by linearised augmented plane waves (LAPW), on the structure that was relaxed by PAW", "program": "The DFT code, after a first analysis in the DFT code", "known_error": "LAPW is used since a first analysis by PAW showed a very flat density between the atoms. There a small change of the density can create, remove or multiply the electrons outside the atoms, and the DFT code warns that even a small error or strain can change an atom's charge by over 1 e. We give no figure for LAPW's own error, and these values are for one functional, one volume and one k-mesh, and for its default basis. A larger basis can still change or remove a faint maximum."}, "notes": ["A Bader charge is not an oxidation state: in a salt it's usually smaller, and in an alloy it also counts how the atoms share the space.", "Our own script averages the atoms' charges, and gives any maximum of the density on a bond between two like atoms of a non-metal or metalloid to those atoms.", "Electrons between the atoms, as in an electride, count as an atom's unless the density has a maximum there."], "caution": "The crystal's structure or ground state is in some doubt; see the notes after the results.", "values": {"mean_charges_e": {"Zr": 0.9, "Ru": -1.7}, "mean_basin_volumes_Å3": {"Zr": 16.7, "Ru": 23.2}, "electrons_outside_the_atoms_per_formula_unit": 0.11}, "structure": {"cell": {"a": 3.289, "c": 10.577}, "sites": [["Zr", "4e", 0, 0, 0.3482], ["Ru", "2a", 0, 0, 0]], "relaxed_in": "r²SCAN", "starting_structure": "a calculated one from the Open Quantum Materials Database"}, "ground_state": {"method": "r²SCAN", "program": "dft", "energy_above_hull_meV_per_atom": 41, "magnetic_order": "none"}, "notes_on_the_results": {"notes": ["The density has maxima away from the nuclei, whose 0.11 electrons per formula unit belong to no atom.", "Those maxima are faint: on the way to a nearby nucleus the density falls by at most 0.21%. The charges of a formula unit's atoms add up to the electrons outside the atoms, and so depend on them too.", "No other run in this record confirms LAPW's figures.", "The remaining notes are on the crystal's structure and ground state.", "Another structure of this formula, one from Alexandria in space group P4/mmm, lies 19 meV per atom below the crystal."]}, "run_times": {"this_property": ["r²SCAN single point with Bader charges (3 atoms, 4,000 k-points): 33 s on 4 vCPUs (Intel Xeon).", "r²SCAN all-electron LAPW single point with Bader charges (3 atoms, 4,000 k-points): 73 s on 4 vCPUs (Intel Xeon).", "Together these used 7.1 vCPU-minutes."]}}